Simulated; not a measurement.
{"formula": "La7AgMn8O24", "space_group": "Pm-3m", "property": "phonon spectrum", "method": {"name": "harmonic phonons by finite displacements in r²SCAN+U", "program": "Our DFT code for the forces and phonopy 4.13 for the interpolation, with our own scripts for the force constants and sums", "known_error": "In our tests of r²SCAN, 11 of 136 crystals with a measured structure had an imaginary mode, and in 7 crystals whose lowest mode was at 20i to 73i cm⁻¹, VASP's lay within 9 cm⁻¹ of it."}, "notes": ["The force constants are from frozen waves at 4 distinct wavevectors, on a superlattice that is at least 15 Å across.", "The electrons are smeared by 0.15 eV, which weakens any anomaly that comes from the Fermi surface.", "The zone's boundary is listed only where a wave doubles the cell.", "But for a few atoms, the crystal's cell is nearly 8 copies of a smaller one.", "The smaller cell's bands and phonon branches are folded into this one's zone, so a gap may be direct, or a state or mode lie at Γ, only by that folding.", "r²SCAN can invent an imaginary mode in a magnetic metal: in our test it gave a stable ferromagnet (hcp Co) a large one, in two programs.", "The k-points can move a metal's low modes far: in our tests a denser mesh raised one by half in one metal, and made a large imaginary one real in another.", "The dispersion's lines are in the reciprocal axes of the conventional cell, and run from Γ up to the wave that doubles the primitive cell. A point with * is interpolated, which is least sure for the lowest branches, and can make a real mode imaginary. Only the lowest and the highest modes are listed, and … stands for the rest.", "A negative frequency is an imaginary one.", "The remaining notes are on the crystal's structure and ground state.", "The search of magnetic orders also led to another form, with space group P4/mmm and 11.72 Å³ per atom, which is 3 meV per atom lower.", "r²SCAN+U can choose the wrong magnetic order, or give one to a crystal that really has none."], "caution": "Some of these results are doubtful; see the notes after them.", "structure": {"cell": {"a": 7.76}, "sites": [["Ag", "1a", 0, 0, 0], ["La", "1b", 0.5, 0.5, 0.5], ["La", "3c", 0, 0.5, 0.5], ["La", "3d", 0.5, 0, 0], ["Mn", "8g", 0.2487, 0.2487, 0.2487], ["O", "12i", 0, 0.2598, 0.2598], ["O", "12j", 0.5, 0.2519, 0.2519]], "relaxed_in": "r²SCAN+U (U = 1.7 eV on Mn)", "starting_structure": "a calculated one from the Open Quantum Materials Database"}, "values": {"has_imaginary_modes": true, "most_imaginary_frequency_cm-1": -164, "most_imaginary_at": "Γ", "highest_frequency_cm-1": 620, "optical_frequencies_at_gamma_cm-1": [-164, -164, -164, -127, -111, -111, 48, 48, 48, 66, 66, 66, 70, 70, 70, 76, 76, 76, 95, 95, 95, 113, 113, 113, 116, 116, 116, 157, 157, 157, 164, 164, 164, 167, 167, 167, 220, 220, 220, 223, 231, 231, 231, 256, 256, 257, 257, 257, 266, 266, 266, 266, 266, 268, 268, 268, 275, 275, 275, 276, 283, 283, 283, 291, 291, 305, 320, 320, 320, 328, 328, 328, 336, 336, 336, 385, 385, 385, 388, 388, 388, 409, 409, 409, 423, 423, 423, 429, 429, 429, 440, 451, 451, 452, 452, 452, 456, 456, 474, 482, 489, 489, 489, 496, 496, 591, 605, 605, 605, 613, 613, 619, 619, 619, 620, 620, 620], "frequencies_at_zone_boundary_cm-1": {"X": [-148, -138, 41, 41, 42, 42, 52, 54, 54, 61, 61, 70, 73, 74, 74, 74, 77, 77, 92, 92, 93, 94, 98, 109, 109, 111, 116, 117, 117, 124, 125, 126, 126, 139, 144, 144, 146, 146, 179, 194, 200, 202, 204, 204, 205, 205, 208, 215, 244, 244, 247, 247, 247, 252, 263, 265, 270, 270, 275, 275, 278, 284, 297, 300, 307, 316, 325, 327, 327, 329, 330, 330, 345, 345, 352, 352, 361, 366, 369, 369, 369, 369, 371, 377, 406, 406, 413, 413, 414, 426, 433, 434, 435, 440, 449, 449, 456, 456, 470, 471, 472, 473, 475, 487, 497, 503, 510, 512, 518, 518, 524, 524, 600, 605, 615, 615, 616, 618, 618, 618], "M": [-62, 46, 50, 50, 52, 52, 59, 69, 69, 72, 72, 78, 78, 84, 84, 84, 85, 85, 90, 90, 93, 108, 109, 109, 115, 115, 123, 123, 126, 126, 126, 127, 127, 131, 134, 135, 137, 144, 144, 146, 151, 163, 163, 166, 211, 211, 214, 217, 219, 225, 228, 228, 254, 254, 259, 267, 268, 271, 291, 291, 301, 314, 314, 317, 325, 327, 327, 328, 328, 328, 336, 345, 347, 352, 352, 356, 358, 365, 365, 365, 368, 371, 371, 376, 380, 385, 385, 385, 430, 449, 449, 450, 452, 452, 453, 456, 459, 465, 465, 467, 470, 484, 484, 490, 500, 500, 502, 517, 520, 523, 523, 528, 531, 532, 536, 536, 610, 613, 613, 616], "R": [52, 52, 52, 59, 59, 59, 62, 62, 89, 89, 89, 89, 89, 89, 93, 93, 94, 96, 96, 96, 106, 106, 106, 113, 113, 113, 114, 114, 114, 118, 124, 124, 127, 127, 133, 133, 133, 136, 140, 140, 140, 141, 141, 141, 162, 167, 167, 167, 241, 269, 274, 274, 274, 275, 275, 275, 299, 299, 299, 301, 301, 304, 304, 304, 315, 315, 315, 315, 315, 325, 325, 325, 353, 353, 353, 361, 361, 366, 366, 366, 368, 368, 368, 375, 375, 379, 379, 379, 428, 446, 446, 446, 458, 462, 462, 462, 479, 479, 484, 484, 484, 491, 491, 491, 496, 496, 496, 512, 512, 512, 516, 516, 532, 541, 541, 541, 546, 546, 546, 547]}, "dispersion_cm-1": {"(ζ, 0, 0)": {"ζ = 0": [-164, -164, -164, -127, -111, -111, 0, 0, 0, 48, 48, 48, 66, 66, 66, 70, 70, 70, 76, 76, 76, 95, 95, 95, 113, 113, 113, 116, 116, 116, 157, 157, 157, 164, 164, 164, 167, 167, 167, 220, 220, 220, "…", 591, 605, 605, 605, 613, 613, 619, 619, 619, 620, 620, 620], "ζ = 1/4*": [-159, -135, -135, -126, -87, -82, 37, 37, 49, 49, 49, 67, 67, 69, 71, 72, 72, 77, 77, 77, 82, 99, 99, "…", 606, 614, 615, 615, 619, 619, 619], "ζ = 1/2": [-148, -138, 41, 41, 42, 42, 52, 54, 54, 61, 61, 70, 73, 74, 74, 74, 77, 77, 92, 92, 93, 94, "…", 605, 615, 615, 616, 618, 618, 618]}, "(ζ, ζ, 0)": {"ζ = 0": [-164, -164, -164, -127, -111, -111, 0, 0, 0, 48, 48, 48, 66, 66, 66, 70, 70, 70, 76, 76, 76, 95, 95, 95, 113, 113, 113, 116, 116, 116, 157, 157, 157, 164, 164, 164, 167, 167, 167, 220, 220, 220, "…", 591, 605, 605, 605, 613, 613, 619, 619, 619, 620, 620, 620], "ζ = 1/4*": [-139, -122, -105, -103, -86, -55, 44, 46, 50, 55, 59, 66, 70, 71, 74, "…", 593, 609, 614, 614, 619], "ζ = 1/2": [-62, 46, 50, 50, 52, 52, 59, 69, 69, 72, 72, 78, 78, 84, 84, 85, 85, 85, 90, 90, 93, "…", 532, 536, 536, 610, 613, 613, 616]}, "(ζ, ζ, ζ)": {"ζ = 0": [-164, -164, -164, -127, -111, -111, 0, 0, 0, 48, 48, 48, 66, 66, 66, 70, 70, 70, 76, 76, 76, 95, 95, 95, 113, 113, 113, 116, 116, 116, 157, 157, 157, 164, 164, 164, 167, 167, 167, 220, 220, 220, "…", 591, 605, 605, 605, 613, 613, 619, 619, 619, 620, 620, 620], "ζ = 1/4*": [-120, -91, -91, -77, -58, -58, 47, 47, 50, 63, 63, 68, 68, 76, 77, 77, 78, 83, 83, 83, 101, 101, 103, "…", 580, 583, 583, 584, 594, 594, 602], "ζ = 1/2": [52, 52, 52, 59, 59, 59, 62, 62, 89, 89, 89, 89, 89, 89, 93, 93, 94, 96, 96, 96, 106, 106, 106, 113, 113, 113, 114, 114, 114, 118, 124, 124, 127, 127, 133, 133, 133, "…", 516, 516, 532, 541, 541, 541, 546, 546, 546, 547]}}, "density_of_states": {"bin_width_cm-1": 40, "percent_of_modes": [1, 10, 9, 9, 5, 5, 6, 7, 10, 7, 4, 10, 5, 3, 3, 3], "percent_imaginary": 3.1}, "mean_frequency_cm-1": null, "zero_point_energy_meV_per_atom": null, "vibrational_entropy_J_per_K_mol_atoms": null, "isochoric_heat_capacity_J_per_K_mol_atoms": null}, "ground_state": {"method": "r²SCAN+U", "program": "our DFT code", "energy_above_hull_meV_per_atom": 27, "magnetic_order": "ferromagnetic"}, "notes_on_the_results": {"notes": ["The imaginary modes weren't calculated again with more k-points, although too few can make one where the bands are steep.", "There are imaginary modes at 3 of the 4 wavevectors that were calculated. The lowest calculated mode is 164i cm⁻¹ at Γ. It has 99% of its kinetic energy on O. O moves furthest. So the crystal, as calculated, would distort at 0 K, unless zero-point motion prevents it. Heat can make such a structure stable, which harmonic phonons can't show.", "The sums over the modes don't count as values, since they need every mode to be real. With every imaginary mode, which is 3.1% of all, taken as a real one of the same size, the sums over the zone give a mean frequency of 289 cm⁻¹, a zero-point energy of 53.7 meV per atom, and at 298 K an entropy of 24.6 and a heat capacity of 20.6 J/(K·mol of atoms).", "It's calculated as a metal, without LO–TO splitting, so if the real crystal has a gap, the top of each band of modes may be too low.", "The forces are those of its calculated ferromagnetic order at 0 K.", "The remaining notes are on the crystal's structure and ground state.", "The Mn ions lie on a symmetry axis and, by a rough count from the net moment, may have their d level partly filled, and no run started from a Jahn–Teller distortion that alternates from ion to ion. So r²SCAN+U could have missed a gap that needs such a distortion, or an order of the orbitals or charges.", "The crystal comes out as a metal with its U, which suits insulators: a U favours moments, and an order of charges or orbitals that would open a gap can be missed."]}, "run_times": {"this_property": ["Our DFT code, r²SCAN+U single point, 36 runs (spin-polarised): from 28 s (40 atoms, 128 k-points) to 12 min (80 atoms, 4×4×4 k-mesh) on 16 vCPUs, summing to 3.7 h.", "phonopy, phonon spectrum and thermal properties from given force constants (40 atoms): 2 s on 4 vCPUs (Intel Xeon).", "phonopy, phonon density of states from given force constants (40 atoms): 2 s on 4 vCPUs (Intel Xeon).", "phonopy, phonon dispersion from given force constants (40 atoms): 2 s on 4 vCPUs (Intel Xeon).", "Together these used 60 vCPU-hours."]}}